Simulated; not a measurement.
{"formula": "TaNiPtZn", "space_group": "F-43m", "property": "plasma frequency and Fermi velocity", "method": {"name": "r²SCAN", "program": "The DFT code and BoltzTraP2 26.3.1", "known_error": "In our tests on 28 metals, its plasma frequencies missed the measured ones by 13% in the median and were mostly too high, most of all in the magnets Fe and FeSn, at 1.7 and 2.6 times the measured."}, "notes": ["BoltzTraP2 interpolated the bands from 120 irreducible k-points. The sums over the Fermi surface are at 300 K, without spin–orbit coupling. The plasma frequency is Drude's, unscreened. All electrons are taken to have one mean free path λ, which isn't calculated. Correlations that make electrons heavier are left out."], "values": {"plasma_frequency_eV": 4.19, "rms_fermi_velocity_1e5_m_per_s": 3.61, "resistivity_times_mean_free_path_1e-16_ohm_m2": 10.6}, "structure": {"cell": {"a": 6.127}, "sites": [["Ta", "4a", 0, 0, 0], ["Ni", "4c", 0.25, 0.25, 0.25], ["Pt", "4d", 0.75, 0.75, 0.75], ["Zn", "4b", 0.5, 0.5, 0.5]], "relaxed_in": "r²SCAN", "starting_structure": "a calculated one from the Open Quantum Materials Database"}, "ground_state": {"method": "r²SCAN", "program": "dft", "energy_above_hull_meV_per_atom": 88, "magnetic_order": "none"}, "notes_on_the_results": {"notes": ["On their own k-mesh, these sums have 0.74 states per eV and atom at the Fermi level."]}, "run_times": {"this_property": ["r²SCAN single point with band energies, 3 runs (4 atoms, 9×9×9 k-mesh): from 5 s (bands at 56 k-points) to 12 s (bands at 320 k-points) on 4 vCPUs, summing to 24 s.", "BoltzTraP2, band interpolation and Boltzmann transport, 2 runs (4 atoms, 3 bands): 5 s (120 irreducible k-points) and 6 s (56 irreducible k-points) on 4 vCPUs (AMD EPYC).", "Together these used 2.3 vCPU-minutes."]}}